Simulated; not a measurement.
{"formula": "Li2AcInO4", "space_group": "I-42m", "property": "effective masses", "method": {"name": "r²SCAN without spin–orbit coupling or phonons, as the bare bands' conductivity masses, averaged over each edge's carriers at 300 K", "program": "The DFT code and BoltzTraP2 26.3.1"}, "notes": ["A carrier's mass is the harmonic mean over directions.", "The distance to the next band is the least at one k-point, among the states within 0.1 eV of the edge.", "Spin–orbit coupling on its heavy atoms can change the masses markedly.", "The remaining notes are on the crystal's structure and ground state.", "The gap in r²SCAN is typically 20 to 30% too narrow, by our tests.", "With spin–orbit coupling a gap in r²SCAN is usually too narrow, so it needn't be nearer the real one than the gap without."], "caution": "Some of these results are doubtful; see the notes after them.", "values": {"electron_mass_mₑ": 0.42, "electron_masses_by_direction_mₑ": {"in the ab plane": 0.48, "along c": 0.33}, "electron_density_of_states_mass_mₑ": 0.41, "effective_density_of_conduction_states_at_300_K_per_cm3": 6.7e+18, "conduction_bottom_at": "Γ", "distance_to_the_next_conduction_band_eV": 1.9, "hole_mass_mₑ": 3.8, "hole_masses_by_direction_mₑ": {"in the ab plane": 3.7, "along c": 4.1}, "hole_density_of_states_mass_mₑ": 7.9, "effective_density_of_valence_states_at_300_K_per_cm3": 5.6e+20, "valence_top_at": "Γ", "distance_to_the_next_valence_band_eV": 0.0}, "structure": {"cell": {"a": 5.499, "c": 6.969}, "sites": [["Li", "4d", 0, 0.5, 0.25], ["In", "2a", 0, 0, 0], ["Ac", "2b", 0, 0, 0.5], ["O", "8i", 0.2173, 0.2173, 0.1711]], "relaxed_in": "r²SCAN", "starting_structure": "a calculated one from the Alexandria database"}, "ground_state": {"method": "r²SCAN", "program": "dft", "energy_above_hull_meV_per_atom": 57, "magnetic_order": "none"}, "notes_on_the_results": {"notes": ["Two bands meet at the valence top, to within 5 meV."], "on_the_method": {"known_error": "We have no test on bands as narrow as its holes', whose masses depend strongly on the functional, and whose real carriers often hop as small polarons, while in our tests the electrons' masses of 12 semiconductors were 8% off HSE06's."}}, "run_times": {"this_property": ["r²SCAN single point with band energies, 5 runs (8 atoms, 5×5×5 k-mesh): from 8 s (bands at 1 k-point) to 48 s (bands at 253 k-points) on 4 vCPUs (Intel Xeon), summing to 2.1 min.", "r²SCAN single point with band energies, 2 runs (8 atoms, 5×5×5 k-mesh, bands at 320 k-points): 11 to 15 s each on 16 vCPUs (Intel Xeon).", "BoltzTraP2, band interpolation and Boltzmann transport (8 atoms, 4 bands, 607 irreducible k-points): 24 s on 4 vCPUs (Intel Xeon).", "Together these used 17 vCPU-minutes."]}}